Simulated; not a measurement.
{"formula": "La5CoRe3O16", "space_group": "P-1", "property": "band gap and magnetic moments under pressure", "method": {"name": "r²SCAN+U (U = 2.3 eV on Co), from cells of slightly less and more volume with the shape and atoms relaxed, at 0 K", "program": "dft", "known_error": "In our tests of r²SCAN on nine mostly stiff crystals without moments, the gap's dE/d ln V was on average 1.0 eV from the measured one and its dE/dP 7 meV per GPa, though a soft crystal's error per GPa can be many times that, and those tests say nothing of a magnet's slopes."}, "notes": ["The slopes leave out spin–orbit coupling, which can change them.", "The remaining notes are on the crystal's structure and ground state.", "The magnetic orders were compared without spin–orbit coupling, which is strong on Re, and can change which is lowest.", "r²SCAN+U can choose the wrong magnetic order, or give one to a crystal that really has none."], "caution": "Some of these results are doubtful; see the notes after them.", "structure": {"cell": {"a": 5.644, "b": 5.649, "c": 10.184, "alpha": 93.53, "beta": 93.4, "gamma": 90.55}, "sites": [["La", "1a", 0, 0, 0], ["La", "2i", 0.0322, 0.5048, 0.7039], ["La", "2i", 0.4873, 0.9727, 0.3029], ["Co", "1h", 0.5, 0.5, 0.5], ["Re", "1b", 0, 0, 0.5], ["Re", "2i", 0.4448, 0.4436, 0.1046], ["O", "2i", 0.0708, 0.073, 0.6849], ["O", "2i", 0.1805, 0.2853, 0.4659], ["O", "2i", 0.2265, 0.2213, 0.1747], ["O", "2i", 0.229, 0.6956, 0.1341], ["O", "2i", 0.3018, 0.8084, 0.4973], ["O", "2i", 0.2968, 0.7648, 0.8659], ["O", "2i", 0.3104, 0.3055, 0.935], ["O", "2i", 0.4546, 0.4561, 0.7]], "relaxed_in": "r²SCAN+U (U = 2.3 eV on Co)", "starting_structure": "a measured one from the Crystallography Open Database"}, "values": {"gap_slope_with_pressure_meV_per_GPa": -5.1, "gap_slope_with_log_volume_eV": 0.76, "least_direct_gap_slope_with_log_volume_eV": 0.5, "log_moment_slope_with_log_volume": 0.12, "hydrostatic_bulk_modulus_GPa": 150}, "ground_state": {"method": "r²SCAN+U", "program": "dft", "energy_above_hull_meV_per_atom": 12, "band_gap_eV": 0.46, "band_gap_with_spin_orbit_eV": 0.48, "magnetic_order": "ferrimagnetic", "kind_of_order_is_decided_in_this_method": false}, "notes_on_the_results": {"notes": ["With 2% less and more volume (steps of 0.02 in ln V), and the shape and atoms relaxed, in the same magnetic order, the pressure changes by +3.16 and −2.82 GPa, which is a bulk modulus of 150 GPa. Each 1% of volume changes a by 0.29%, b by 0.27% and c by 0.44%, and the angles too.", "The r²SCAN+U gap changes by −16 meV when squeezed and by +15 meV when stretched, so dE/d ln V is 0.76 eV and dE/dP is −5.1 meV per GPa.", "The least direct gap changes by −11 meV when squeezed and by +9 meV when stretched, so its dE/d ln V is 0.50 eV and its dE/dP is −3.3 meV per GPa.", "The integral of the spin density's size, which is 0.19 μB per atom, changes by −0.24% when squeezed and by +0.23% when stretched, so d ln m/d ln V is 0.12. The net moment doesn't change.", "A slope of under 1 eV in the volume is within the method's error, so even its sign is unsure.", "The remaining notes are on the crystal's structure and ground state.", "The magnetic order is undecided, since the lowest states are too close to rank with confidence.", "The gap depends on the order: in r²SCAN+U and on the same k-points, another state, with opposed spins and no net moment, has a gap that is 0.06 eV wider.", "The crystal has moments on Re, which has no U, and in our tests on such compounds the gap in r²SCAN+U was typically a third of HSE06's."]}, "run_times": {"this_property": ["r²SCAN+U relaxation in a fixed cell, 9 runs (25 atoms, 128 k-points, spin-polarised): from 2.4 min (4 steps) to 5.0 min (7 steps) on 16 vCPUs (AMD EPYC), summing to 35 min.", "r²SCAN+U single point with band energies, 3 runs (25 atoms, 128 k-points, spin-polarised): from 54 s (bands at 64 k-points) to 68 s (bands at 63 k-points) on 16 vCPUs (AMD EPYC), summing to 3.0 min.", "Together these used 10 vCPU-hours."]}}